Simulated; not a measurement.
{"material": "amorphous Si₂₇Ge₁₈Te₅₀Se₅", "family": "infrared chalcogenide glasses", "design": {"base": "Te", "second": "Se", "second_percent": 5, "third": "Ge", "third_percent": 18, "fourth": "Si", "fourth_percent": 27}, "nominal_atomic_percent": {"Ge": 18.0, "Se": 5.0, "Si": 27.0, "Te": 50.0}, "method": "One cell of this glass, which learned potentials quenched from the melt and DFT then relaxed. One cell's values scatter about the glass's. The melts were cooled under a load, which was chosen to bring six trial glasses near their measured densities. So fast a quench leaves more disorder than a real glass has, and the composition may really crystallise or unmix. VASP then calculated the cells in r²SCAN+rVV10 at one k-point, without spin. A cell counts as relaxed if no force is over 0.15 eV/Å. A learned potential proposes how the ions follow a strain or a field, and directions in which it slides are pinned. That can leave one cell's modulus a fifth too high. The moduli are Voigt's averages, an upper bound. Neighbours are counted within 0.4 Å of the sum of their covalent radii but not across four-membered rings, and their means are over the atoms. The mean bond length averages each kind of bond's median. The formation energy is from the elements' crystals and molecules, whose runs had their own cutoff and k-meshes, with no correction. The electrons' responses are plain r²SCAN's. The spectrum is of independent electrons on a finer mesh, with the empty bands raised by HSE06's shift. Tauc's line is fitted where α is 100,000 to 400,000 per cm. The index is at 1550 nm, from that spectrum alone. The index leaves out the defects' absorption, below the Tauc gap or under 0.25 eV in r²SCAN. A nearly gapless cell's index can be a fifth from the others'.", "check_against_measurements": {"summary": "Against measurements on chalcogenide films and glasses, this method's mean error, and its root-mean-square error in a change, were: density 3% low and 4% (32 cases, and 1 with no value); Young's modulus 14% low and 20% (32 cases); index 7% high and 11% (18 cases); dielectric constant κ 4% high and 24% (8 cases, and 2 with no value); Tauc gap 22% low and 29% (27 cases). Over amorphous materials of all sorts, they were 1% high and 2% for 50 bond lengths, and 1% high and 13% for 53 coordination numbers. Between like materials the Tauc gap did no better than predicting no change. There were too few cases to judge dielectric constant κ. No formation energy or thermal conductivity was compared.", "properties": {"density": {"bar": "met", "least_change_taken_as_resolved": "10%"}, "Young's modulus": {"bar": "missed, with an error in a change of 20%, against a bar of 13% and 44% for predicting no change", "least_change_taken_as_resolved": "22%"}, "refractive index": {"bar": "missed, with an error in a change of 11%, against a bar of 3.5% and 22% for predicting no change", "least_change_taken_as_resolved": "13%"}, "mean bond length": {"bar": "missed, with an error in a change of 2.7% among films, against a bar of 2% and 22% for predicting no change", "least_change_taken_as_resolved": "4%"}, "mean coordination number": {"bar": "missed, with an error in a change of 13% (15% among films), against a bar of 10% and 69% for predicting no change", "least_change_taken_as_resolved": "17%"}}, "failed": {"Tauc gap, between like materials": "an error in a change of 29%, against a bar of 9% and 24% for predicting no change"}}, "atoms_in_the_cell": {"Ge": 18, "Se": 5, "Si": 27, "Te": 50}, "density_g_per_cm3": 4.503, "youngs_modulus_gpa": 22.299, "mean_coordination": 2.88, "mean_bond_length_angstrom": 2.528, "formation_energy_ev_per_atom": 0.018, "bulk_modulus_gpa": 17.662, "shear_modulus_gpa": 8.646, "failures": [], "structure_from_the_learned_potential": {"cubic_cell_side_angstrom": 14.791, "positions_angstrom": {"Ge": [[14.09, 5.534, 4.157], [2.542, 2.017, 7.383], [13.463, 10.456, 7.173], [7.098, 6.425, 4.103], [5.242, 5.87, 11.81], [2.163, 0.059, 5.908], [10.367, 0.508, 11.392], [12.182, 6.065, 13.736], [3.456, 10.848, 2.542], [11.876, 12.324, 7.364], [6.155, 11.591, 13.112], [0.974, 11.274, 6.953], [9.0, 4.254, 12.208], [0.159, 14.78, 11.26], [6.528, 9.237, 5.762], [8.635, 11.42, 12.369], [9.938, 3.956, 8.634], [3.508, 4.985, 13.554]], "Se": [[1.496, 6.761, 4.068], [4.262, 0.934, 8.756], [13.314, 9.081, 9.073], [9.648, 9.608, 0.813], [8.537, 1.71, 0.185]], "Si": [[2.253, 10.73, 11.935], [13.402, 10.501, 3.365], [9.024, 12.43, 10.125], [9.807, 2.219, 13.077], [2.764, 5.225, 8.79], [0.76, 2.535, 2.956], [14.506, 12.096, 13.467], [0.693, 8.316, 9.293], [6.911, 4.251, 11.04], [2.22, 3.551, 10.35], [2.089, 5.5, 2.308], [9.697, 5.882, 13.785], [11.066, 11.389, 0.566], [0.058, 14.278, 4.824], [3.632, 1.745, 10.793], [10.36, 5.28, 10.542], [9.18, 5.311, 1.216], [13.004, 10.5, 14.376], [8.564, 7.582, 12.682], [8.119, 11.855, 7.978], [5.964, 13.381, 5.02], [10.018, 3.088, 1.264], [4.091, 14.714, 4.429], [10.261, 4.446, 4.562], [2.948, 3.278, 2.462], [9.678, 9.471, 13.307], [5.887, 13.005, 1.393]], "Te": [[3.716, 4.233, 6.691], [13.685, 14.397, 13.732], [11.03, 2.301, 3.448], [11.415, 5.065, 6.7], [4.335, 6.993, 9.614], [11.726, 12.333, 2.828], [10.79, 6.356, 2.91], [14.651, 0.232, 2.394], [12.91, 8.857, 5.192], [0.418, 6.041, 8.327], [7.884, 14.608, 10.628], [12.072, 9.041, 12.539], [9.153, 7.487, 10.233], [8.709, 8.439, 4.547], [12.881, 14.608, 6.383], [0.775, 11.777, 4.278], [6.029, 14.074, 13.957], [6.115, 8.002, 13.019], [5.744, 10.513, 0.938], [11.9, 3.081, 14.323], [2.044, 11.526, 14.315], [5.744, 2.281, 12.088], [1.187, 4.537, 12.409], [11.163, 1.739, 9.161], [7.84, 4.124, 5.067], [9.822, 13.118, 13.985], [0.217, 11.941, 10.931], [12.741, 5.378, 11.196], [4.521, 11.268, 10.997], [4.883, 2.247, 3.844], [4.727, 11.133, 5.029], [14.6, 4.469, 1.533], [6.943, 14.02, 7.25], [6.64, 9.846, 8.284], [2.522, 9.452, 7.944], [11.547, 12.739, 9.927], [0.487, 2.324, 8.976], [7.612, 13.614, 3.115], [6.767, 5.93, 1.586], [2.352, 13.261, 7.944], [1.295, 8.371, 11.802], [4.93, 7.236, 5.292], [2.549, 0.207, 12.399], [4.105, 2.88, 0.252], [3.497, 13.63, 2.156], [7.286, 4.025, 8.525], [14.781, 3.097, 5.254], [14.08, 9.077, 1.414], [9.791, 11.381, 6.15], [3.033, 6.944, 0.486]]}}, "structure_relaxed_by_dft": {"cubic_cell_side_angstrom": 14.827, "positions_angstrom": {"Ge": [[14.143, 5.493, 4.15], [2.527, 1.97, 7.435], [13.51, 10.489, 7.113], [7.124, 6.565, 4.061], [5.283, 5.771, 11.849], [2.118, 0.057, 5.918], [10.758, 0.476, 11.464], [12.179, 6.162, 13.788], [3.61, 10.646, 2.99], [11.927, 12.364, 7.367], [5.979, 11.346, 13.137], [0.986, 11.259, 6.844], [9.043, 4.238, 12.259], [0.065, 0.094, 11.426], [6.614, 9.332, 5.845], [8.441, 11.51, 12.295], [9.992, 3.932, 8.666], [3.508, 4.98, 13.579]], "Se": [[1.484, 6.765, 4.067], [4.169, 0.86, 8.86], [13.372, 9.055, 8.979], [9.565, 9.708, 0.675], [8.663, 1.711, 0.138]], "Si": [[2.35, 10.919, 11.805], [13.329, 10.59, 3.287], [9.072, 12.515, 10.148], [9.956, 2.211, 13.046], [2.801, 5.177, 8.815], [0.817, 2.531, 3.006], [14.552, 12.046, 13.474], [0.725, 8.318, 9.173], [6.936, 4.111, 11.111], [2.206, 3.553, 10.396], [2.134, 5.51, 2.312], [9.709, 5.961, 13.776], [11.039, 11.449, 0.44], [0.001, 14.332, 4.841], [3.583, 1.747, 10.899], [10.38, 5.276, 10.569], [9.165, 5.41, 1.156], [12.975, 10.507, 14.34], [8.576, 7.633, 12.649], [8.148, 11.977, 8.018], [5.951, 13.484, 5.182], [10.028, 3.184, 1.238], [4.052, 14.717, 4.457], [10.265, 4.568, 4.571], [3.007, 3.275, 2.49], [9.596, 9.602, 13.193], [5.893, 12.729, 1.553]], "Te": [[3.746, 4.157, 6.71], [13.713, 14.332, 13.882], [11.074, 2.459, 3.442], [11.412, 5.138, 6.722], [4.378, 6.923, 9.657], [11.696, 12.419, 2.709], [10.709, 6.502, 2.91], [14.689, 0.262, 2.402], [12.856, 8.949, 5.117], [0.418, 5.976, 8.381], [8.21, 14.8, 10.712], [12.012, 9.089, 12.489], [9.236, 7.502, 10.203], [8.799, 8.544, 4.543], [12.897, 14.695, 6.448], [0.655, 11.866, 4.213], [6.035, 13.836, 14.186], [6.105, 7.973, 12.969], [5.829, 10.219, 1.559], [11.955, 3.196, 14.379], [2.06, 11.364, 14.283], [5.748, 2.139, 12.149], [1.166, 4.579, 12.437], [11.376, 1.823, 9.161], [7.826, 4.211, 4.963], [9.865, 13.167, 13.851], [0.233, 12.105, 10.92], [12.759, 5.467, 11.244], [4.512, 11.643, 10.825], [4.943, 2.153, 3.766], [4.751, 11.249, 5.461], [14.693, 4.441, 1.551], [6.942, 14.165, 7.393], [6.819, 9.875, 8.392], [2.499, 9.33, 7.661], [11.567, 12.338, 9.931], [0.463, 2.333, 9.0], [7.563, 13.607, 3.254], [6.779, 6.121, 1.523], [2.307, 13.223, 7.93], [1.366, 8.544, 11.654], [4.957, 7.4, 5.25], [2.484, 0.246, 12.54], [4.1, 2.887, 0.255], [3.485, 13.401, 2.316], [7.314, 3.928, 8.595], [14.826, 3.061, 5.302], [14.024, 9.112, 1.385], [9.761, 11.709, 6.083], [3.051, 6.958, 0.463]]}}, "run_times": ["melt and quench on a learned NEP in LAMMPS, and an anneal on PET-MAD-S 1.6, 6 runs (100 atoms): 1,025 to 1,046 s each on 4 vCPUs (AMD EPYC).", "r²SCAN+rVV10 relaxation in VASP, 6 runs (100 atoms): 595 to 2,106 s each on 16 vCPUs (AMD EPYC, Intel Xeon).", "r²SCAN response to a field in VASP, 4 runs (100 atoms): 2,416 to 3,603 s each on 16 vCPUs (AMD EPYC).", "r²SCAN+rVV10 force constants in VASP, 4 runs (100 atoms): 618 to 1,037 s each on 16 vCPUs (AMD EPYC, Intel Xeon).", "r²SCAN+rVV10 elastic constants in VASP, 6 runs (100 atoms): 942 to 1,336 s each on 16 vCPUs (AMD EPYC, Intel Xeon).", "HSE06 levels in VASP, 4 runs (100 atoms): 178 to 449 s each on 16 vCPUs (AMD EPYC, Intel Xeon).", "r²SCAN optical spectrum in VASP, 4 runs (100 atoms): 493 to 838 s each on 16 vCPUs (AMD EPYC)."]}